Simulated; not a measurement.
{"formula": "CsK2PtO2", "space_group": "Pnnm", "property": "magnetic ground state among collinear orders", "method": {"name": "r²SCAN+rVV10", "program": "dft", "known_error": "On insulators without a U in our tests, it told rightly whether a magnet has a net moment or is an antiferromagnet in 124 of 135, missed measured ordered moments by 0.4 μB on average, and gave an order to 9 of 22 that really have none. Its competing phases and elements may have used any of our builds. Put on one zero, their energies agreed within 0.13 meV per atom in nine of ten, but about one magnetic run in fifty ended in another state."}, "notes": ["The moments are spins alone, and a site's is that within a sphere whose radius is about 0.4 of its atom's shortest bond.", "The values with spin–orbit coupling rest on a further run, with no atom moved and the spins started along c. All the others leave it out.", "Without a U, the gap in r²SCAN+rVV10 of a compound with moments on an open d shell can be several times too narrow.", "The magnetic orders were compared without spin–orbit coupling, which is strong on Pt, and can change which is lowest."], "caution": "Some of these results are doubtful; see the notes after them.", "values": {"magnetic_order": "ferromagnetic", "kind_of_order_is_decided_in_this_method": false, "net_moment_μB_per_formula_unit": 1.0, "magnetisation_T": 0.082, "site_moments_μB": {"Pt": 0.4, "O": 0.21}, "with_spin_orbit": {"sizes_of_spin_moments_μB": {"Pt": 0.33, "O": 0.18}, "net_spin_moment_μB_per_formula_unit": 0.83}, "without_it_on_the_same_k_points": {"sizes_of_spin_moments_μB": {"Pt": 0.4, "O": 0.21}, "net_spin_moment_μB_per_formula_unit": 1.0}, "list_of_orders": [{"order": "spins opposed in all of the Pt–Pt pairs at 4.65 Å, all at 6.00 Å and half at 6.33 Å", "energy_meV_per_magnetic_atom": 0.0}, {"order": "spins opposed in none of the Pt–Pt pairs at 4.65 Å, none at 6.00 Å and half at 6.33 Å", "energy_meV_per_magnetic_atom": 0.0}, {"order": "parallel spins", "energy_meV_per_magnetic_atom": 0}, {"order": "spins opposed in none of the Pt–Pt pairs at 4.65 Å, none at 6.00 Å and all at 6.33 Å", "energy_meV_per_magnetic_atom": 0.1}]}, "structure": {"cell": {"a": 6, "b": 10.137, "c": 4.652}, "sites": [["Cs", "2a", 0, 0, 0], ["K", "4g", 0.4215, 0.2264, 0], ["Pt", "2c", 0, 0.5, 0], ["O", "4g", 0.2264, 0.636, 0]], "relaxed_in": "r²SCAN+rVV10", "starting_structure": "a calculated one from the Open Quantum Materials Database"}, "ground_state": {"method": "r²SCAN+rVV10", "program": "dft", "energy_above_hull_meV_per_atom": 2}, "notes_on_the_results": {"notes": ["By their coarse meshes of k-points, the list's energies can be several meV off.", "The lowest orders that were compared lie within 1 meV per magnetic atom of each other, so in this method the crystal would order only below about 10 K, if at all, unless other pairs of spins couple more strongly.", "The magnetic order is undecided, since the lowest states are too close to rank with confidence. One of them has opposed spins and no net moment, and the values are for another.", "This is the lowest state found from 12 collinear starts. The list's distances and energies, per Pt, are from rougher runs with fewer k-points, on the structure relaxed from parallel spins. In the rougher runs, an opposed order at +0.1 meV per Pt has a gap in r²SCAN+rVV10 that is 0.09 eV wider than parallel spins'. The list leaves out further states, from +0.1 up."]}}